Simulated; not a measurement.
{"formula": "PbAl2Si2O8", "space_group": "C2/c", "property": "orbital make-up of the electronic states", "method": {"name": "r²SCAN, with Löwdin's projections of the states", "program": "our DFT code", "known_error": "In our tests on 61 crystals, our DFT code and VASP agreed within 0.05 eV on a centre and 1 point on a share nine times in ten, but another choice of orbitals often changes a share by 10 to 60% of itself, and typically moves a centre by 0.1 eV, or by 0.3 for an early metal's d and 0.7 for a metal's p."}, "notes": ["Our DFT code projects the states on free atoms' orbitals, made orthogonal by Löwdin's method, and our own script averages over energy, so counts and shares are approximate.", "A shell's centre is the mean energy of the middle 80% of its filled states, over all its element's atoms, and its marks are the means around their 10% and 90% points. Its count includes its share of the bonds, so a formally empty shell has one too.", "What a shell has below the lowest energy that is counted, as in the 2s bands of N, O and F, is left out, so its count can be short.", "Energies are from the valence-band top, and states are counted down to −12 eV, or −17 for Pb 6s. A shell may have gaps between its marks, so its centre is a mean and needn't be a level. Weight in a distant band can pull a mark far out, and the centre too.", "The shares of the highest filled and the lowest empty state are means over any states that are degenerate with them. Those within 0.3 eV can differ, since a flatter band nearby can outweigh that state.", "The rest of the states lies in shells that aren't named, such as most elements' outer s, or in no orbital, as between the atoms.", "These states are calculated without spin–orbit coupling, which would split Pb 6p.", "The remaining notes are on the crystal's structure and ground state.", "The gap in r²SCAN is typically 20 to 30% too narrow, by our tests.", "With spin–orbit coupling a gap in r²SCAN is usually too narrow, so it needn't be nearer the real one than the gap without."], "caution": "The crystal's structure or ground state is in some doubt; see the notes after the results.", "structure": {"cell": {"a": 13.255, "b": 13.115, "c": 8.39, "beta": 100.33}, "sites": [["Pb", "8f", 0.1738, 0.2421, 0.1927], ["Al", "8f", 0.077, 0.3696, 0.5223], ["Al", "8f", 0.1328, 0.0709, 0.8863], ["Si", "8f", 0.0737, 0.1365, 0.5096], ["Si", "8f", 0.1403, 0.4244, 0.9001], ["O", "8f", 0.051, 0.1308, 1.0037], ["O", "8f", 0.0567, 0.3709, 0.9946], ["O", "8f", 0.1009, 0.2491, 0.4446], ["O", "8f", 0.1154, 0.0596, 0.3861], ["O", "8f", 0.1263, 0.4541, 0.3972], ["O", "8f", 0.1278, 0.121, 0.6951], ["O", "8f", 0.1393, 0.3775, 0.7222], ["O", "8f", 0.2498, 0.3842, 0.0048]], "relaxed_in": "r²SCAN", "starting_structure": "a calculated one from the Materials Project"}, "values": {"filled_shells": {"Pb 6s": {"electrons_per_atom": 1.9, "centre_eV": -4.9, "lower_mark_eV": -6.8, "upper_mark_eV": -0.4}, "Pb 6p": {"electrons_per_atom": 0.7, "centre_eV": -2.66, "lower_mark_eV": -4.5, "upper_mark_eV": -1.1}, "Al 3p": {"electrons_per_atom": 0.7, "centre_eV": -3.51, "lower_mark_eV": -6.0, "upper_mark_eV": -1.2}, "Si 3p": {"electrons_per_atom": 0.9, "centre_eV": -3.9, "lower_mark_eV": -5.5, "upper_mark_eV": -1.8}, "O 2p": {"electrons_per_atom": 5.2, "centre_eV": -2.35, "lower_mark_eV": -5.5, "upper_mark_eV": -0.4}}, "shares_within_0.3_eV_of_the_valence_band_top_percent": {"O 2p": 93, "Pb 6s": 4, "the rest": 2}, "shares_within_0.3_eV_of_the_conduction_band_bottom_percent": {"Pb 6p": 70, "O 2p": 8, "Al 3p": 4, "Si 3p": 2, "the rest": 15}, "shares_of_the_highest_filled_state_percent": {"O 2p": 97, "Pb 6s": 1, "the rest": 1}, "shares_of_the_lowest_empty_state_percent": {"Pb 6p": 69, "O 2p": 5, "Al 3p": 5, "Si 3p": 3, "the rest": 18}}, "ground_state": {"method": "r²SCAN", "program": "our DFT code", "energy_above_hull_meV_per_atom": 0, "magnetic_order": "none"}, "notes_on_the_results": {"notes": ["The remaining notes are on the crystal's structure and ground state.", "The ground state's band edges weren't searched for again with spin–orbit coupling, so its gap with that may be too wide."]}, "run_times": {"this_property": ["Our DFT code, r²SCAN single point with density of states (52 atoms, 3×3×3 k-mesh, 252-point k-mesh for the density of states): 93 s on 16 vCPUs (AMD EPYC)."]}}